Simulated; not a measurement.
{"formula": "Ag3PtF7", "space_group": "Cm", "property": "Bader charges", "method": {"name": "r²SCAN, with Bader's analysis of the density", "program": "our DFT code", "known_error": "In our tests on over 100 crystals, our DFT code's and VASP's mean charges of an element differed by 0.01 e in the median, and by about 0.3 e at most, in perchlorates, where our DFT code's match a calculation with all the electrons."}, "notes": ["Sites are numbered by element in the order of the structure's list, and are given only where an element's atoms differ by 0.05 e or more.", "A Bader charge is not an oxidation state: in a salt it's usually smaller, and in an alloy it also counts how the atoms share the space.", "Our own script averages the atoms' charges, and gives any maximum of the density on a bond between two like atoms of a non-metal or metalloid to those atoms.", "The values leave out spin–orbit coupling.", "The remaining notes are on the crystal's structure and ground state.", "r²SCAN puts Cu's and Ag's filled d levels too high, so such a compound's gap is typically 1 to 2 eV too narrow, and can close."], "caution": "The crystal's structure or ground state is in some doubt; see the notes after the results.", "structure": {"cell": {"a": 8.013, "b": 7.73, "c": 5.826, "beta": 118.15}, "sites": [["Ag", "2a", 0, 0, 0], ["Ag", "4b", 0.0078, 0.2309, 0.4014], ["Pt", "2a", 0.5022, 0, 0.9139], ["F", "2a", -0.0004, 0, 0.6179], ["F", "2a", 0.3703, 0, 0.1242], ["F", "2a", 0.6438, 0, 0.7187], ["F", "4b", 0.1605, 0.3144, 0.1427], ["F", "4b", 0.347, 0.1829, 0.6854]], "relaxed_in": "r²SCAN", "starting_structure": "a calculated one from the Alexandria database"}, "values": {"mean_charges_e": {"Ag": 0.81, "Pt": 1.99, "F": -0.63}, "charges_of_unlike_sites_e": {"Ag1": 0.76, "Ag2": 0.83, "F1": -0.71, "F2": -0.62, "F3": -0.61, "F4": -0.62, "F5": -0.61}, "mean_basin_volumes_Å3": {"Ag": 18.6, "Pt": 12.3, "F": 13.0}}, "ground_state": {"method": "r²SCAN", "program": "our DFT code", "energy_above_hull_meV_per_atom": 22, "magnetic_order": "none"}, "notes_on_the_results": {"notes": ["The remaining notes are on the crystal's structure and ground state.", "The crystal's relaxation moved far from the starting structure."]}, "run_times": {"this_property": ["Our DFT code, r²SCAN single point with Bader charges (11 atoms, 245 k-points): 27 s on 4 vCPUs (AMD EPYC)."]}}